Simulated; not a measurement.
{"formula": "BaLaNi2Ge4", "space_group": "Amm2", "property": "Bader charges", "method": {"name": "r²SCAN, with Bader's analysis of the density", "program": "our DFT code", "known_error": "In our tests on over 100 crystals, our DFT code's and VASP's mean charges of an element differed by 0.01 e in the median, and by about 0.3 e at most, in perchlorates, where our DFT code's match a calculation with all the electrons."}, "notes": ["Sites are numbered by element in the order of the structure's list, and are given only where an element's atoms differ by 0.05 e or more.", "A Bader charge is not an oxidation state: in a salt it's usually smaller, and in an alloy it also counts how the atoms share the space.", "Our own script averages the atoms' charges, and gives any maximum of the density on a bond between two like atoms of a non-metal or metalloid to those atoms.", "Electrons between the atoms, as in an electride, count as an atom's unless the density has a maximum there."], "values": {"mean_charges_e": {"Ba": 1.19, "La": 1.53, "Ni": -0.39, "Ge": -0.49}, "charges_of_unlike_sites_e": {"Ni1": -0.44, "Ni2": -0.33, "Ge1": -0.27, "Ge2": -0.7, "Ge3": -0.71, "Ge4": -0.27}, "mean_basin_volumes_Å3": {"Ba": 24.1, "La": 22.2, "Ni": 15.2, "Ge": 21.8}}, "structure": {"cell": {"a": 4.261, "b": 4.439, "c": 17.312}, "sites": [["Ba", "2a", 0, 0, 0], ["La", "2b", 0.5, 0, 0.2184], ["Ni", "2a", 0, 0, 0.7887], ["Ni", "2b", 0.5, 0, 0.4201], ["Ge", "2a", 0, 0, 0.3553], ["Ge", "2a", 0, 0, 0.6538], ["Ge", "2b", 0.5, 0, 0.5682], ["Ge", "2b", 0.5, 0, 0.8536]], "relaxed_in": "r²SCAN", "starting_structure": "a calculated one from the Open Quantum Materials Database"}, "ground_state": {"method": "r²SCAN", "program": "our DFT code", "energy_above_hull_meV_per_atom": 55, "magnetic_order": "none"}, "run_times": {"this_property": ["Our DFT code, r²SCAN single point with Bader charges (8 atoms, 512 k-points): 55 s on 4 vCPUs (AMD EPYC)."]}}